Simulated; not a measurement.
{"formula": "CuPtSbO6", "space_group": "C2/c", "property": "orbital make-up of the electronic states", "method": {"name": "r²SCAN+U (U = 3 eV on Cu), with Löwdin's projections of the states", "program": "our DFT code", "known_error": "In our tests on eleven compounds of Cr to Ni, VASP's U, which acts on other orbitals than our DFT code's, gave the d states 1 to 9 points more of the valence edge, in one made the lowest empty state another band's, and moved the d states' centre up by up to 0.4 eV and the anion's p down by up to 0.6 in the five where those were compared, while another choice of orbitals often changes a share by 10 to 60% of itself."}, "notes": ["Our DFT code projects the states on free atoms' orbitals, made orthogonal by Löwdin's method, and our own script averages over energy, so counts and shares are approximate.", "A shell's centre is the mean energy of the middle 80% of its filled states, over all its element's atoms, and its marks are the means around their 10% and 90% points. Its count includes its share of the bonds, so a formally empty shell has one too.", "What a shell has below the lowest energy that is counted, as in the 2s bands of N, O and F, is left out, so its count can be short.", "Energies are from the valence-band top, and states are counted down to −12 eV, or −17 for Sb 5s. A shell may have gaps between its marks, so its centre is a mean and needn't be a level. Weight in a distant band can pull a mark far out, and the centre too.", "The U lowers the filled states of the shell that it acts on and raises the empty ones, so these figures depend on its size.", "The shares of the highest filled and the lowest empty state are means over any states that are degenerate with them. Those within 0.3 eV can differ, since a flatter band nearby can outweigh that state.", "The rest of the states lies in shells that aren't named, such as most elements' outer s, or in no orbital, as between the atoms. Most metals' empty p shells aren't projected on, so their neighbours' counts and shares take in part of that weight.", "These states are calculated without spin–orbit coupling, which would split Pt 5d and Sb 5p, and could mix or swap the make-up of the band edges.", "The remaining notes are on the crystal's structure and ground state.", "In our tests on ten oxides and oxychlorides of divalent Cu, the gap in r²SCAN with a U missed measured ones by 0.4 eV on average, and was from 1.0 too narrow to 0.4 too wide.", "With spin–orbit coupling a gap in r²SCAN+U is usually too narrow, so it needn't be nearer the real one than the gap without.", "r²SCAN+U can choose the wrong magnetic order, or give one to a crystal that really has none.", "Where Cu is beyond divalent, the gap and the moments can be false: r²SCAN with a U gave both to LaCuO₃, whose films are paramagnetic metals (Wang et al., arXiv:2504.07369, 2025).", "With a U, an order of the d orbitals can distort a crystal far more than it really does."], "caution": "The crystal's structure or ground state is in some doubt; see the notes after the results.", "values": {"filled_shells": {"Cu 3d": {"electrons_per_atom": 9.2, "centre_eV": -3.7, "lower_mark_eV": -5.8, "upper_mark_eV": -1.8}, "Pt 5d": {"electrons_per_atom": 7.4, "centre_eV": -4.17, "lower_mark_eV": -7.0, "upper_mark_eV": -0.6}, "Sb 5s": {"electrons_per_atom": 0.7, "centre_eV": -8.36, "lower_mark_eV": -9.1, "upper_mark_eV": -3.6}, "Sb 5p": {"electrons_per_atom": 1.0, "centre_eV": -5.39, "lower_mark_eV": -7.2, "upper_mark_eV": -2.2}, "O 2p": {"electrons_per_atom": 4.9, "centre_eV": -3.52, "lower_mark_eV": -6.8, "upper_mark_eV": -0.9}}, "shares_within_0.3_eV_of_the_valence_band_top_percent": {"O 2p": 65, "Pt 5d": 30, "Cu 3d": 3, "Sb 5p": 1, "the rest": 2}, "shares_within_0.3_eV_of_the_conduction_band_bottom_percent": {"O 2p": 76, "Pt 5d": 20, "Cu 3d": 1, "Sb 5p": 1, "the rest": 2}, "shares_of_the_highest_filled_state_percent": {"O 2p": 65, "Pt 5d": 30, "Cu 3d": 2, "the rest": 2}, "shares_of_the_lowest_empty_state_percent": {"O 2p": 78, "Pt 5d": 18, "Sb 5p": 1, "the rest": 2}}, "structure": {"cell": {"a": 5.409, "b": 8.697, "c": 8.73, "beta": 97.46}, "sites": [["Cu", "4a", 0, 0, 0], ["Pt", "4e", 0, 0.331, 0.25], ["Sb", "4e", 0, 0.6733, 0.25], ["O", "8f", 0.1209, 0.4974, 0.1292], ["O", "8f", 0.1587, 0.1689, 0.1304], ["O", "8f", 0.16, 0.1722, 0.6285]], "relaxed_in": "r²SCAN+U (U = 3 eV on Cu)", "starting_structure": "a calculated one from the Alexandria database"}, "ground_state": {"method": "r²SCAN+U", "program": "our DFT code", "energy_above_hull_meV_per_atom": 99, "magnetic_order": "antiferromagnetic"}, "notes_on_the_results": {"notes": ["The remaining notes are on the crystal's structure and ground state.", "The crystal's relaxation began in space group P-31c with 18 atoms in the primitive cell, and didn't keep that symmetry.", "The electrons with a U may settle in several states, and this is the lowest that a search found in this cell."]}, "run_times": {"this_property": ["Our DFT code, r²SCAN+U single point with density of states (36 atoms, 96 k-points, 539-point k-mesh for the density of states, spin-polarised): 2.7 min on 16 vCPUs (AMD EPYC)."]}}